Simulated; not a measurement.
{"formula": "Ta2Mn3Sn", "space_group": "P6_3/mmc", "property": "altermagnetism and spin splitting", "method": {"name": "r²SCAN", "program": "dft", "known_error": "Its classing of a given order agreed with a second analysis for all 137 antiferromagnets in our tests, so it is as sure as the calculated order and structure."}, "notes": ["The values leave out spin–orbit coupling.", "The remaining notes are on the crystal's structure and ground state.", "r²SCAN puts grey tin, the reference for Sn, about 0.1 eV per atom too far below white tin, the metal (against the real difference in Mehl et al., arXiv:2010.07168). So a metal's formation energy can be about 0.1 eV too high for each Sn atom, as our fit to measured intermetallics also finds, with a wide scatter. That changes its energy above the hull only where elemental Sn is a competing phase.", "A non-collinear magnetic order, of which none was calculated, may be lower.", "r²SCAN can give a metal moments that are too large, or that the real one lacks, and can choose the wrong order.", "r²SCAN's large moments on Mn made several metals' volumes over 5% too large in our tests."], "caution": "The crystal's structure or ground state is in some doubt; see the notes after the results.", "structure": {"cell": {"a": 5.099, "c": 8.445}, "sites": [["Ta", "4f", "1/3", "2/3", 0.0666], ["Mn", "6h", 0.823, 0.646, 0.25], ["Sn", "2a", 0, 0, 0]], "relaxed_in": "r²SCAN", "starting_structure": "a guess, made by putting other elements into a structure that a learned potential had relaxed, and scaling its cell"}, "values": {"is_altermagnet": false, "largest_spin_moment_within_a_sphere_μB": 3.03}, "ground_state": {"method": "r²SCAN", "program": "dft", "energy_above_hull_meV_per_atom": 56, "magnetic_order": "antiferromagnetic"}, "notes_on_the_results": {"notes": ["In the calculated order, spins are opposed in 2/3 of the Mn–Mn pairs at 2.39 Å and in 2/3 at 2.71 Å. The real crystal's pattern can be another.", "It isn't an altermagnet, since a translation takes one spin's atoms to the other's, which makes the two spins' bands the same at every k-point. None of the orders that were searched is one.", "The remaining notes are on the crystal's structure and ground state.", "In its magnetic order, a distortion strains the crystal by up to 0.7% and shifts atoms by up to 0.08 Å, which is averaged out in the structure that is given."]}}